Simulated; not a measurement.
{"formula": "Sr2(PO4)Cl", "space_group": "Pbcm", "property": "electric field gradients and quadrupole couplings", "method": {"name": "r²SCAN", "program": "dft", "known_error": "In our tests on 74 crystals, 83 quadrupole couplings of various elements lay typically 10% from the measured ones, and within 25% four times in five, though small ones can be far off."}, "notes": ["The gradients are for atoms at rest. Vzz is the tensor's principal value of largest size. A coupling is the size of eQVzz/h, for the isotope's tabulated quadrupole moment Q (Stone, IAEA, INDC(NDS)-0833, 2021). A site's number counts its element's sites in the structure's order.", "The remaining notes are on the crystal's structure and ground state.", "The gap in r²SCAN is typically 20 to 30% too narrow, by our tests."], "values": {"sites": {"Sr1": {"Vzz_1e21_V_per_m2": 6.59, "asymmetry": 0.34, "isotope": "87Sr", "quadrupole_coupling_size_MHz": 48.6, "highest_NQR_line_MHz": 8.03}, "Sr2": {"Vzz_1e21_V_per_m2": 8.14, "asymmetry": 0.07, "isotope": "87Sr", "quadrupole_coupling_size_MHz": 60.0, "highest_NQR_line_MHz": 10.0}, "P": {"Vzz_1e21_V_per_m2": 0.78, "asymmetry": 0.44}, "O1": {"Vzz_1e21_V_per_m2": 8.15, "asymmetry": 0.08, "isotope": "17O", "quadrupole_coupling_size_MHz": 5.05, "highest_NQR_line_MHz": 1.51}, "O2": {"Vzz_1e21_V_per_m2": 8.24, "asymmetry": 0.13, "isotope": "17O", "quadrupole_coupling_size_MHz": 5.1, "highest_NQR_line_MHz": 1.53}, "Cl": {"Vzz_1e21_V_per_m2": -2.75, "asymmetry": 0.43, "Vzz_axis": "at 78° to its shortest bond (to Sr)", "isotope": "35Cl", "quadrupole_coupling_size_MHz": 5.44, "highest_NQR_line_MHz": 2.8}}}, "structure": {"cell": {"a": 6.427, "b": 7.356, "c": 11.299}, "sites": [["Sr", "4c", 0.1344, 0.25, 0], ["Sr", "4d", 0.373, 0.5341, 0.25], ["P", "4c", 0.6365, 0.25, 0], ["O", "8e", 0.2232, 0.5843, 0.0247], ["O", "8e", 0.4943, 0.2226, 0.6097], ["Cl", "4d", 0.0117, 0.292, 0.25]], "relaxed_in": "r²SCAN", "starting_structure": "a guess, made by putting other elements into another crystal's structure, and relaxing or resizing it with learned potentials"}, "ground_state": {"method": "r²SCAN", "program": "dft", "energy_above_hull_meV_per_atom": 0, "magnetic_order": "none"}, "notes_on_the_results": {"notes": ["By Löwdin's projections, Cl's p orbital along the axis of Vzz holds 1.86 electrons, and the two across it 1.81 each on average. These counts move charge from anions to cations, so they compare only between sites with like neighbours, and to about 0.03 electron. In our tests an imbalance of under 0.2 electron followed the gradient poorly."]}, "run_times": {"this_property": ["r²SCAN single point with electric field gradients (32 atoms, 90 k-points): 15 s on 16 vCPUs (Intel Xeon).", "r²SCAN single point (32 atoms, 90 k-points): 32 s on 16 vCPUs (Intel Xeon).", "Together these used 13 vCPU-minutes."]}}